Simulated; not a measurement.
{"formula": "LaRu4Sb12", "space_group": "Im-3", "property": "relaxed structure and ground state", "method": {"name": "RPBE", "program": "dft", "in_general": "The crystal is relaxed with density functional theory in a plane-wave PAW code, using RPBE, a GGA functional, with spin. DFT starts from a learned potential's guess (PET-MAD or PET-OMat) where that lies near the starting structure, and from the starting structure too where the guess goes far. A few collinear magnetic orders are tried wherever a moment survives, and the relaxation keeps the starting symmetry unless such an order lowers it. All this is at 0 K, for perfectly ordered crystals, without zero-point energy, spin–orbit coupling, a Hubbard U or long-range dispersion forces."}, "values": {"volume_Å3_per_atom": 24.86, "density_g_per_cm3": 7.88, "formation_energy_eV_per_atom": -0.325, "band_gap_eV": 0.0, "magnetic_order": "none"}, "structure": {"cell": {"a": 9.455}, "sites": [["La", "2a", 0, 0, 0], ["Ru", "8c", 0.25, 0.25, 0.25], ["Sb", "24g", 0, 0.1585, 0.3405]], "relaxed_in": "RPBE", "starting_structure": "a calculated one from the Materials Project", "before_relaxation": {"space_group": "Im-3", "cell": {"a": 9.337}, "sites": [["La", "2a", 0, 0, 0], ["Ru", "8c", 0.25, 0.25, 0.25], ["Sb", "24g", 0, 0.1586, 0.3412]]}}, "notes_on_the_results": {"notes": ["Relaxed LaRu₄Sb₁₂: space group Im-3, 17 atoms in the primitive cell, 24.86 Å³ per atom, 7.88 g/cm³", "Neighbours: La has 12 Sb at 3.55 Å [distorted icosahedron]. Ru has 6 Sb at 2.66 Å [octahedron, angles 84 to 96°]. Sb has 2 Ru at 2.66 Å (126° apart), 2 Sb at 3.00 and 3.02 Å and 1 La at 3.55 Å.", "Formation energy: −0.325 eV per atom, from double hcp La (space group P6_3/mmc), hcp Ru (space group P6_3/mmc) and rhombohedral Sb (space group R-3m).", "Magnetism: no moments survive from a start with parallel spins.", "Band gap (RPBE): none, so it is a metal. The density of states at the Fermi level, averaged over about 0.1 eV, is 0.54 per eV per atom."]}, "run_times": {"this_calculation": ["RPBE single point, 4 runs (17 atoms): from 10 s (5×5×5 k-mesh, light settings) to 18 s (3×3×3 k-mesh, spin-polarised) on 4 vCPUs (Intel Xeon), summing to 60 s.", "RPBE relaxation (17 atoms, 5×5×5 k-mesh, 5 steps): 12 s on 16 vCPUs (AMD EPYC).", "RPBE single point with band energies (17 atoms, 5×5×5 k-mesh, bands at 35 k-points): 23 s on 4 vCPUs (Intel Xeon).", "Together these used 8.7 vCPU-minutes."]}}